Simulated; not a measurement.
{"material": "amorphous SiO₂/largely crystalline HfO₂ with an oxide layer of 50% Nb and 50% Zr, at 10.9×10¹⁴ cations/cm²", "family": "thinner and thicker dipole layers between amorphous silica and largely crystalline hafnia", "design": {"dopant": "Zr", "codopant": "Nb", "share": 50, "cations": 12}, "added_cations_1e14_per_cm2": {"Nb": 5.44, "Zr": 5.44}, "method": "Learned potentials made this structure. NEP89 quenched the two films, and PET-MAD relaxed them, and then, with every mass set to 25 u, melted the middle of the stack at 5000 K, held it at 3200 K for 4.5 ps, cooled it to 1400 K in 9 ps and then to 100 K, and relaxed it. r²SCAN at 500 eV (PAW, Γ point, dipole correction) then relaxed it for up to 12 steps, towards 0.12 eV/Å. Atoms tagged 0 stayed where the potentials put them, and those tagged 2 moved as one body. The undoped stacks' and crystalline oxides' values were calculated beforehand in the DFT code, with the same PAW files. A threshold shift is the vacuum step of a blank, which is the same stack with a layer of HfO₂, less this stack's. The blank's layer has as many cations as this one. What HSE06 adds to the blank is taken from a blank with eight. No cell was tested for whether bonds still join the silica to the hafnia.", "check_against_measurements": "At this dose the method failed its check. With La, Al and Y, mean shifts from the blank were 0.37 V off, where predicting no shift gives 0.29, though the three came out in the measured order. From the stack with no layer, which wasn't the check's zero, they were 0.20 V off. The measured values were interpolated or scaled from other doses, and the other elements and quantities are unchecked at this one. No measured shift was compared for Nb. No measured shift was compared for Zr.", "limits": "There is no silicon channel, gate metal or fixed charge, and the layer was put at the interface by hand. The potentials have no explicit long-range electrostatics. PET-MAD's energies favour large dipoles more than r²SCAN's do, so it probably exaggerates differences between layers. The slab's free faces can set its gap. The melt's height is fixed by an assumed volume for each oxide, which the added thickness mostly repeats.", "note": "This is one small glass. Its step scatters from glass to glass by 0.6 to 1.2 V, depending on the layer, so only the mean of many is a prediction. A state's shares are as the DFT code divides it among the atoms, and another division would give other shares.", "zero_of_the_shifts": "The blank only adds HfO₂ to HfO₂, which should shift nothing, yet its vacuum step lies 0.41 ± 0.05 V from that of the stack with no layer, for an unknown cause. So the zero of these shifts is unsure by about that much, and those from the blank were mostly more negative than the measured ones. This layer's mean shift is negative from the blank and positive from the stack with no layer, so the calculation doesn't show which way it moves a threshold.", "threshold_shift_of_all_cells_V": {"mean": -0.252, "standard_error": 0.07, "cells": 127, "mean_from_the_stack_with_no_layer": 0.148}, "r2SCAN": {"vacuum_step_hafnia_less_silica_eV": -1.199, "slab_gap_eV": 3.234, "highest_filled_state_shares": {"O": 0.95, "Si": 0.01, "Hf": 0.01, "Zr": 0.02, "Nb": 0.01}, "lowest_empty_state_shares": {"O": 0.31, "Si": 0.01, "Hf": 0.0, "Zr": 0.05, "Nb": 0.64}, "threshold_shift_V": 0.102, "largest_force_left_eV_per_angstrom": 0.101, "dopants": {"Nb": {"effective_coordination_number": 4.57, "oxygen_bond_angstrom": 1.917, "share_of_its_oxygens_on_Si": 0.46, "share_of_its_oxygens_on_Hf": 0.04}, "Zr": {"effective_coordination_number": 5.67, "oxygen_bond_angstrom": 2.095, "share_of_its_oxygens_on_Si": 0.19, "share_of_its_oxygens_on_Hf": 0.54}}, "Si_O_Si_bridges": 39, "oxygens_on_one_Si": 18, "O_O_bonds": 0}, "structure_from_the_learned_potentials": {"cell_angstrom": [10.5, 10.5, 31.0], "elements": "O O Si O Si Si Si O O O O Si O O O O O O O Si O Si O Si O Si Si O O Si O Si O O O O O Si O O Si O Si Si O O Si O O O O Si Si O O O Si O Si O O O O O O O O Si O Si Si O O O O O Hf O O Hf Hf Hf O O Hf O O O O O Hf O O Hf Hf Hf Hf O O O O O Hf O Hf O O O Hf O O O O O O O Hf Hf Hf Hf Hf O Hf Hf O O O O O O Hf O O Hf O O O Hf O O Hf O O O O Zr Zr Nb O Nb O O O O Nb O O O O O O Zr O Nb Zr O O O O Nb Nb O O O O O O O Zr O O O Zr", "tags": "101011100100100101101010100100100100001110111010000001001110011101100010112121111111211222211212121111211221211222221111112121111111211112211111111111111111111111111111111111111111111", "positions_angstrom": [[3.833, 1.276, 9.815], [4.858, 1.587, 7.473], [4.808, 6.664, 9.364], [4.294, 5.002, 6.551], [8.437, 1.107, 17.808], [2.677, 2.336, 16.497], [2.329, 7.636, 13.245], [9.667, 4.363, 5.956], [8.791, 8.791, 8.099], [9.779, 3.293, 14.818], [9.619, 6.216, 7.619], [8.195, 3.984, 6.576], [3.762, 5.749, 10.227], [8.882, 0.385, 5.004], [7.023, 5.058, 6.22], [9.955, 3.814, 10.017], [2.601, 3.229, 5.74], [5.209, 1.472, 12.152], [7.552, 2.548, 10.361], [2.325, 1.642, 5.841], [1.537, 7.258, 11.88], [7.65, 1.052, 5.85], [2.672, 1.27, 13.106], [9.894, 7.629, 8.355], [1.692, 9.076, 13.76], [5.708, 5.776, 6.808], [1.197, 8.036, 6.08], [10.252, 5.48, 11.925], [0.794, 8.129, 7.677], [0.125, 5.529, 6.525], [5.499, 7.586, 10.481], [8.999, 10.402, 8.105], [2.305, 1.253, 7.444], [3.185, 4.651, 12.992], [0.942, 1.291, 5.098], [7.701, 0.554, 7.402], [5.988, 5.991, 8.396], [3.509, 1.893, 8.35], [6.407, 0.26, 10.233], [9.702, 8.129, 12.454], [3.307, 4.664, 11.339], [0.524, 9.231, 5.227], [4.973, 8.327, 11.825], [4.924, 0.584, 10.827], [10.386, 2.792, 12.363], [8.339, 3.732, 8.173], [0.278, 3.997, 11.404], [3.242, 3.494, 8.36], [4.696, 9.592, 6.916], [5.389, 7.23, 6.146], [7.774, 2.646, 5.797], [4.857, 0.524, 6.215], [4.173, 8.086, 6.824], [7.519, 4.992, 10.484], [3.883, 7.493, 8.318], [3.593, 0.827, 5.232], [8.381, 3.81, 9.746], [6.913, 1.511, 17.417], [10.475, 7.031, 11.5], [1.544, 5.079, 7.185], [6.196, 0.616, 5.317], [8.304, 0.833, 12.156], [2.894, 3.279, 15.147], [10.115, 7.355, 9.953], [0.556, 6.672, 5.459], [9.012, 0.429, 9.63], [1.855, 4.073, 10.936], [10.387, 0.167, 5.584], [2.803, 8.039, 5.963], [2.924, 4.26, 6.955], [7.838, 0.955, 10.638], [10.269, 0.291, 7.195], [5.136, 2.855, 22.715], [8.568, 0.983, 23.194], [6.148, 4.593, 24.172], [5.555, 7.223, 18.316], [1.873, 6.34, 25.149], [5.061, 6.353, 22.481], [0.67, 1.214, 21.887], [1.785, 2.896, 21.333], [8.95, 8.076, 21.106], [10.422, 3.886, 18.326], [10.435, 5.297, 16.743], [8.554, 8.03, 23.151], [9.558, 1.091, 24.926], [3.419, 6.534, 19.676], [2.675, 9.94, 19.531], [6.146, 1.093, 24.179], [8.344, 2.841, 25.273], [3.203, 8.091, 25.11], [7.036, 6.346, 23.554], [7.852, 3.631, 12.937], [5.49, 6.502, 15.375], [1.873, 9.837, 25.152], [4.0, 8.131, 23.221], [7.037, 2.842, 23.554], [8.977, 8.243, 17.479], [8.342, 6.335, 25.269], [7.42, 6.366, 21.359], [4.238, 9.343, 14.764], [10.274, 9.58, 20.966], [2.496, 8.075, 21.604], [9.56, 4.591, 24.914], [2.753, 8.336, 17.078], [3.849, 8.414, 18.669], [3.199, 1.089, 25.1], [0.122, 2.833, 24.21], [8.036, 8.373, 19.282], [7.037, 9.843, 23.557], [8.535, 4.788, 23.183], [2.654, 6.28, 23.296], [8.342, 9.837, 25.279], [0.121, 6.339, 24.213], [0.12, 9.837, 24.222], [6.146, 8.093, 24.181], [0.833, 4.586, 25.986], [4.105, 4.553, 23.277], [4.163, 1.116, 23.276], [3.295, 4.579, 18.64], [9.272, 4.576, 21.192], [5.561, 6.458, 20.394], [7.501, 1.79, 14.721], [9.558, 8.091, 24.922], [1.821, 6.126, 21.204], [3.201, 4.593, 25.098], [0.682, 4.49, 21.99], [5.639, 1.055, 20.364], [2.609, 9.877, 23.299], [10.332, 2.842, 20.243], [5.042, 9.838, 22.822], [6.563, 9.924, 19.768], [3.148, 1.08, 21.421], [0.833, 1.091, 25.996], [9.232, 1.179, 21.227], [8.924, 4.854, 19.255], [1.418, 4.995, 19.405], [8.076, 2.871, 21.665], [1.872, 2.838, 25.147], [0.832, 8.086, 25.994], [7.613, 9.818, 21.559], [1.755, 9.976, 21.37], [2.954, 2.819, 19.641], [5.298, 8.439, 20.527], [2.656, 2.853, 23.288], [4.59, 1.407, 14.76], [8.957, 4.942, 15.453], [1.35, 7.032, 16.655], [6.523, 4.373, 12.008], [6.252, 8.498, 12.797], [4.071, 2.543, 13.267], [7.9, 8.862, 14.7], [10.002, 0.347, 14.202], [0.193, 7.704, 18.161], [6.131, 5.961, 12.757], [6.781, 7.304, 14.199], [3.855, 7.541, 12.709], [10.308, 8.077, 15.588], [5.361, 3.766, 14.125], [4.864, 4.295, 16.662], [8.311, 6.291, 14.047], [3.224, 4.588, 21.421], [5.974, 2.487, 15.962], [7.908, 6.726, 16.654], [9.659, 9.052, 14.118], [3.759, 5.159, 15.037], [2.222, 6.663, 14.563], [8.318, 0.72, 19.427], [4.264, 9.699, 11.346], [2.821, 5.618, 16.89], [9.004, 2.002, 13.655], [2.937, 10.457, 14.544], [5.408, 4.825, 19.162], [2.136, 0.861, 16.041], [7.393, 4.116, 16.328], [4.061, 2.021, 17.359], [5.061, 9.988, 18.355], [1.76, 3.218, 17.477], [4.675, 3.706, 11.395], [6.258, 5.62, 17.311], [9.492, 2.289, 17.595], [10.277, 6.623, 21.11], [8.828, 10.183, 17.124], [3.993, 1.087, 19.347]]}, "structure_after_r2SCAN": {"cell_angstrom": [10.5, 10.5, 31.0], "elements": "O O Si O Si Si Si O O O O Si O O O O O O O Si O Si O Si O Si Si O O Si O Si O O O O O Si O O Si O Si Si O O Si O O O O Si Si O O O Si O Si O O O O O O O O Si O Si Si O O O O O Hf O O Hf Hf Hf O O Hf O O O O O Hf O O Hf Hf Hf Hf O O O O O Hf O Hf O O O Hf O O O O O O O Hf Hf Hf Hf Hf O Hf Hf O O O O O O Hf O O Hf O O O Hf O O Hf O O O O Zr Zr Nb O Nb O O O O Nb O O O O O O Zr O Nb Zr O O O O Nb Nb O O O O O O O Zr O O O Zr", "tags": "101011100100100101101010100100100100001110111010000001001110011101100010112121111111211222211212121111211221211222221111112121111111211112211111111111111111111111111111111111111111111", "positions_angstrom": [[3.891, 1.329, 9.824], [4.858, 1.587, 7.473], [4.868, 6.732, 9.352], [4.294, 5.002, 6.551], [8.757, 1.375, 17.678], [2.957, 2.483, 16.439], [2.527, 7.785, 13.16], [9.667, 4.363, 5.956], [8.791, 8.791, 8.099], [10.006, 3.44, 14.704], [9.619, 6.216, 7.619], [8.195, 3.984, 6.576], [3.85, 5.858, 10.259], [8.882, 0.385, 5.004], [7.023, 5.058, 6.22], [10.031, 4.058, 9.956], [2.601, 3.229, 5.74], [5.359, 1.604, 12.117], [7.747, 2.613, 10.416], [2.325, 1.642, 5.841], [1.717, 7.383, 11.808], [7.65, 1.052, 5.85], [2.844, 1.38, 13.094], [9.894, 7.629, 8.355], [1.96, 9.242, 13.67], [5.708, 5.776, 6.808], [1.197, 8.036, 6.08], [10.432, 5.607, 11.956], [0.794, 8.129, 7.677], [0.125, 5.529, 6.525], [5.612, 7.703, 10.392], [8.999, 10.402, 8.105], [2.305, 1.253, 7.444], [3.299, 4.762, 12.971], [0.942, 1.291, 5.098], [7.701, 0.554, 7.402], [5.988, 5.991, 8.396], [3.509, 1.893, 8.35], [6.518, 0.368, 10.217], [9.909, 8.291, 12.388], [3.406, 4.749, 11.326], [0.524, 9.231, 5.227], [5.157, 8.434, 11.763], [5.04, 0.697, 10.816], [10.49, 2.889, 12.229], [8.339, 3.732, 8.173], [0.382, 4.142, 11.334], [3.242, 3.494, 8.36], [4.696, 9.592, 6.916], [5.389, 7.23, 6.146], [7.774, 2.646, 5.797], [4.857, 0.524, 6.215], [4.173, 8.086, 6.824], [7.538, 5.06, 10.457], [3.883, 7.493, 8.318], [3.593, 0.827, 5.232], [8.447, 3.911, 9.738], [7.208, 1.764, 17.358], [10.643, 7.147, 11.471], [1.544, 5.079, 7.185], [6.196, 0.616, 5.317], [8.453, 0.856, 12.167], [3.147, 3.42, 15.086], [10.187, 7.384, 9.94], [0.556, 6.672, 5.459], [9.09, 0.441, 9.619], [1.964, 4.161, 10.903], [10.387, 0.167, 5.584], [2.803, 8.039, 5.963], [2.924, 4.26, 6.955], [7.964, 1.013, 10.654], [10.269, 0.291, 7.195], [5.512, 3.153, 22.57], [8.936, 1.272, 23.047], [6.522, 4.895, 24.026], [5.875, 7.491, 18.152], [2.247, 6.641, 25.002], [5.429, 6.65, 22.342], [1.037, 1.506, 21.781], [2.15, 3.185, 21.203], [9.304, 8.362, 20.952], [10.756, 4.141, 18.2], [10.704, 5.49, 16.581], [8.936, 8.331, 23.001], [9.932, 1.393, 24.78], [3.753, 6.831, 19.548], [3.018, 10.199, 19.41], [6.52, 1.395, 24.033], [8.718, 3.142, 25.127], [3.577, 8.393, 24.964], [7.41, 6.647, 23.407], [8.038, 3.791, 12.915], [5.712, 6.665, 15.281], [2.247, 10.139, 25.006], [4.377, 8.435, 23.085], [7.411, 3.144, 23.408], [9.22, 8.49, 17.308], [8.716, 6.637, 25.123], [7.775, 6.687, 21.224], [4.524, 9.439, 14.699], [10.628, 9.876, 20.84], [2.843, 8.367, 21.48], [9.934, 4.893, 24.767], [3.006, 8.56, 16.967], [4.176, 8.676, 18.518], [3.573, 1.391, 24.953], [0.496, 3.135, 24.064], [8.354, 8.645, 19.137], [7.411, 10.145, 23.411], [8.902, 5.088, 23.037], [3.029, 6.572, 23.156], [8.716, 10.139, 25.133], [0.495, 6.64, 24.067], [0.494, 10.139, 24.075], [6.52, 8.395, 24.034], [1.207, 4.888, 25.84], [4.475, 4.851, 23.133], [4.54, 1.414, 23.135], [3.643, 4.854, 18.544], [9.65, 4.861, 21.062], [5.918, 6.767, 20.265], [7.719, 1.932, 14.685], [9.932, 8.393, 24.776], [2.173, 6.428, 21.08], [3.575, 4.895, 24.952], [1.052, 4.778, 21.871], [5.994, 1.332, 20.241], [2.99, 10.175, 23.16], [10.702, 3.119, 20.117], [5.418, 10.136, 22.679], [6.917, 10.22, 19.621], [3.506, 1.361, 21.284], [1.207, 1.393, 25.849], [9.612, 1.459, 21.091], [9.272, 5.129, 19.135], [1.755, 5.272, 19.275], [8.444, 3.161, 21.532], [2.246, 3.14, 25.0], [1.206, 8.387, 25.847], [7.966, 10.095, 21.41], [2.107, 10.258, 21.246], [3.341, 3.1, 19.525], [5.642, 8.729, 20.378], [3.036, 3.151, 23.143], [4.799, 1.526, 14.695], [9.21, 5.112, 15.31], [1.599, 7.248, 16.549], [6.625, 4.47, 12.058], [6.479, 8.623, 12.677], [4.19, 2.668, 13.229], [8.129, 9.059, 14.615], [10.285, 0.547, 14.134], [0.412, 7.924, 18.017], [6.286, 6.099, 12.73], [7.003, 7.486, 14.12], [4.06, 7.636, 12.659], [10.558, 8.284, 15.456], [5.56, 3.891, 14.037], [5.091, 4.501, 16.615], [8.514, 6.473, 13.929], [3.587, 4.885, 21.267], [6.207, 2.66, 15.892], [8.17, 6.937, 16.504], [9.88, 9.267, 14.015], [3.976, 5.336, 14.967], [2.422, 6.82, 14.481], [8.694, 0.999, 19.297], [4.412, 9.807, 11.358], [3.066, 5.829, 16.779], [9.203, 2.132, 13.584], [3.226, 10.567, 14.548], [5.746, 5.119, 19.048], [2.418, 0.996, 16.037], [7.622, 4.321, 16.178], [4.379, 2.185, 17.238], [5.394, 10.248, 18.232], [2.071, 3.392, 17.416], [4.761, 3.791, 11.372], [6.537, 5.838, 17.188], [9.785, 2.575, 17.446], [10.638, 6.914, 20.976], [9.113, 10.447, 16.981], [4.338, 1.341, 19.244]]}, "run_times": ["melt and quench of 2 cells with the learned potential PET-MAD, 64 runs (183 atoms): 2,606 to 5,944 s each on 4 vCPUs (AMD EPYC, Intel Xeon).", "r²SCAN relaxation, 127 runs (183 atoms): 111 to 763 s each on 16 vCPUs (AMD EPYC, Intel Xeon).", "HSE06 single point, 4 runs (183 atoms): 611 to 882 s each on 16 vCPUs (AMD EPYC, Intel Xeon)."]}